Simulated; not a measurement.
{"formula": "LaYS2", "space_group": "R3m", "property": "Bader charges", "method": {"name": "r²SCAN, with Bader's analysis of the density", "program": "our DFT code", "known_error": "In our tests on over 100 crystals, our DFT code's and VASP's mean charges of an element differed by 0.01 e in the median, and by about 0.3 e at most, in perchlorates, where our DFT code's match a calculation with all the electrons."}, "notes": ["Sites are numbered by element in the order of the structure's list, and are given only where an element's atoms differ by 0.05 e or more.", "A Bader charge is not an oxidation state: in a salt it's usually smaller, and in an alloy it also counts how the atoms share the space.", "Our own script averages the atoms' charges, and gives any maximum of the density on a bond between two like atoms of a non-metal or metalloid to those atoms.", "Electrons between the atoms, as in an electride, count as an atom's unless the density has a maximum there."], "values": {"mean_charges_e": {"La": 1.32, "Y": 1.81, "S": -1.56}, "charges_of_unlike_sites_e": {"S1": -1.64, "S2": -1.48}, "mean_basin_volumes_Å3": {"La": 24.8, "Y": 15.2, "S": 27.4}}, "structure": {"cell": {"a": 3.953, "c": 20.988}, "sites": [["La", "3a", 0, 0, 0], ["Y", "3a", 0, 0, 0.1773], ["S", "3a", 0, 0, 0.5805], ["S", "3a", 0, 0, 0.7632]], "relaxed_in": "r²SCAN", "starting_structure": "a calculated one from the Alexandria database"}, "ground_state": {"method": "r²SCAN", "program": "our DFT code", "energy_above_hull_meV_per_atom": 58, "magnetic_order": "none"}, "notes_on_the_results": {"notes": ["The remaining notes are on the crystal's structure and ground state.", "The crystal lies 58 meV per atom above another structure of this formula, one built by analogy with a form of LaTmS₂, in space group R-3m."]}, "run_times": {"this_property": ["Our DFT code, r²SCAN single point with Bader charges (4 atoms, 2,704 k-points): 45 s on 4 vCPUs (Intel Xeon)."]}}